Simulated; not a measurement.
{"formula": "CePaS4", "space_group": "I4_1/amd", "property": "magnetic ground state among collinear orders", "method": {"name": "r²SCAN", "program": "dft", "known_error": "On compounds of Ce, Yb and the actinides in our tests, it told rightly whether a magnet has a net moment or is an antiferromagnet in 29 of 41, and gave moments to 30 of 43 that have no magnetic order. Its competing phases and elements may have used any of our builds. Put on one zero, their energies agreed within 0.13 meV per atom in nine of ten, but about one magnetic run in fifty ended in another state."}, "notes": ["The moments are spins alone, and a site's is that within a sphere whose radius is about 0.4 of its atom's shortest bond.", "Few compounds of Pa have been made, so a missing competing phase is likelier than usual.", "r²SCAN leaves the 4f electron of trivalent Ce at the Fermi level, which can make an insulator a metal. A partly filled 4f shell has several states in r²SCAN, and a calculation can end in one that is up to 0.1 eV per atom above the lowest.", "Spin–orbit coupling, which is left out, splits the 5f bands of protactinium, and may change the band gap markedly.", "Beside the open 4f shell of trivalent Ce, Eu or Yb, the gap in r²SCAN usually opens at the 4f levels, and was 4 to 8 times too narrow in our tests on five oxides.", "The moment on Ce is the spin alone, without the orbital moment, which opposes the spin and is usually larger."], "caution": "Some of these results are doubtful; see the notes after them.", "values": {"magnetic_order": "antiferromagnetic", "kind_of_order_is_decided_in_this_method": false, "net_moment_μB_per_formula_unit": 0.0, "site_moments_μB": {"Ce": [0.92, -0.92], "Pa": [0.07, -0.07]}, "list_of_orders": [{"order": "the ground state's order (spins opposed in 1/4 of the Ce–Ce pairs at 4.64 Å and half at 6.59 Å)", "energy_meV_per_magnetic_atom": -71}, {"order": "spins opposed in half of the Ce–Ce pairs at 4.64 Å and all at 6.59 Å", "energy_meV_per_magnetic_atom": -71}, {"order": "spins opposed in 3/4 of the Ce–Ce pairs at 4.64 Å and half at 6.59 Å", "energy_meV_per_magnetic_atom": -70}, {"order": "parallel spins (0.2 μB on Pa)", "energy_meV_per_magnetic_atom": 0}]}, "structure": {"origin_choice": 2, "cell": {"a": 6.599, "c": 13.05}, "sites": [["Ce", "4a", 0, 0.75, 0.125], ["Pa", "4b", 0, 0.25, 0.375], ["S", "16f", 0.2651, 0, 0]], "relaxed_in": "r²SCAN", "starting_structure": "a guess, made by putting other elements into another crystal's structure, and relaxing or resizing it with learned potentials"}, "ground_state": {"method": "r²SCAN", "program": "dft", "energy_above_hull_meV_per_atom": 0}, "notes_on_the_results": {"notes": ["By their coarse meshes of k-points, the list's energies can be several meV off.", "The magnetic order is undecided, since the states that were compared may fill their orbitals differently. The values are for the one that ends lowest. Spins are opposed in 1/4 of the Ce–Ce pairs at 4.64 Å and in half at 6.60 Å. The spins form (101) layers 1.5 to 4.4 Å apart, two up and two down.", "This is the lowest state found from 15 collinear starts. The list's distances and energies, per Ce, are from rougher runs with fewer k-points, on the structure relaxed from parallel spins. With the two compared states relaxed and with the full k-points, this state lies 74 meV per Ce below parallel spins. The list leaves out further states, from +6.6 up.", "In our runs on such 4f spins, the parallel order and the best opposed one mostly lie within a few meV, so a difference this large probably comes from another filling of the 4f orbitals. So the order is in doubt.", "Its bands and formation energy have no values with spin–orbit coupling, since the further runs for that didn't find the crystal's gap again, even without the coupling.", "The sizes of their spin moments in μB with the coupling, and in brackets without it, are: Ce 0.88 (0.87)."]}}